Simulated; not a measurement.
{"formula": "LiMnIn2Cl5", "space_group": "Cmc2_1", "property": "band gap", "method": {"name": "HSE06, without phonons or spin–orbit coupling", "program": "dft", "known_error": "We have no test on such magnets, and in our tests on 44 magnetic insulators of 3d metals HSE06 missed the measured gap by 0.7 eV on average."}, "notes": ["HSE06's band edges were sought on its k-mesh, at points where the ground state's bands lie at or near their edges, and where its own levels pointed to a narrower gap. So a place that symmetry doesn't fix is usually taken from those bands, and is only rough.", "Excitations within a partly filled d shell can absorb light far below this gap.", "HSE06 with spin–orbit coupling isn't set up here for magnets.", "Spin–orbit coupling, which is left out, may change this gap.", "Coordinates of k are in the reciprocal axes of the conventional cell.", "The remaining notes are on the crystal's structure and ground state.", "r²SCAN+U+rVV10 can choose the wrong magnetic order, or give one to a crystal that really has none."], "caution": "The crystal's structure or ground state is in some doubt; see the notes after the results.", "values": {"band_gap_eV": 2.54, "gap_type": "indirect", "valence_top_at": "zone-boundary point k = (0, 1, 0)", "conduction_bottom_at": "near k = (0.5, 0, 0)", "least_direct_gap_eV": 2.59, "least_direct_gap_at": "zone-boundary point k = (0.5, 0.5, 0)", "band_gap_with_spin_orbit_eV": null, "sizes_of_the_largest_moments_within_atomic_spheres_μB": {"Mn": 4.5}}, "structure": {"cell": {"a": 3.817, "b": 17.393, "c": 13.578}, "sites": [["Li", "4a", 0, 0.0493, 0], ["Mn", "4a", 0, 0.2958, 0.4235], ["In", "4a", 0, 0.3632, 0.13], ["In", "4a", 0, 0.3986, 0.7713], ["Cl", "4a", 0, 0.0068, 0.6539], ["Cl", "4a", 0, 0.1517, 0.4439], ["Cl", "4a", 0, 0.1837, 0.0492], ["Cl", "4a", 0, 0.2141, 0.8007], ["Cl", "4a", 0, 0.4462, 0.401]], "relaxed_in": "r²SCAN+U+rVV10 (U = 1.7 eV on Mn)", "starting_structure": "a calculated one from the Alexandria database"}, "ground_state": {"method": "r²SCAN+U+rVV10", "program": "dft", "energy_above_hull_meV_per_atom": 36, "band_gap_eV": 2.09, "magnetic_order": "antiferromagnetic", "kind_of_order_is_decided_in_this_method": false}, "notes_on_the_results": {"notes": ["The remaining notes are on the crystal's structure and ground state.", "The magnetic order is undecided, since the lowest states are too close to rank with confidence."]}, "run_times": {"this_property": ["HSE06 single point with band energies (18 atoms, 20 k-points, bands at 4 k-points, spin-polarised): 66 s on 16 vCPUs (AMD EPYC).", "PBEsol+U single point (18 atoms, 10 k-points, spin-polarised): 20 s on 4 vCPUs (Intel Xeon).", "HSE06 single point (18 atoms, 20 k-points, spin-polarised): 51 s on 16 vCPUs (Intel Xeon).", "Together these used 33 vCPU-minutes."]}}